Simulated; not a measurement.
{"material": "Cmcm SrSn(111) on Ccce AuSn₄(010)", "family": "joints between two conductors", "design": {"substrate": "AuSn4", "film": "SrSn", "fit": 1}, "method": "One abrupt interface between two stoichiometric slabs in vacuum, at 0 K, with the film strained to the substrate. Indices are on the axes of each space group's standard setting. Each crystal was relaxed beforehand in r²SCAN+rVV10 in VASP. The learned potential PET-MAD ranked its faces and endings, and with D3 chose the arrangement, and but for magnetic metals and some other magnets set the film's thinning and inner displacements and each slab's far face, which DFT holds as they are. r²SCAN+rVV10 in our DFT code (PAW, 480 eV, dipole correction) relaxed up to 6 Å on each side of the interface, and the same atoms of each slab alone, for up to three pairs of endings. The values are those of the pair with the highest work of separation less the cost of its two cuts, which is the potential's less what the bare slabs gain in DFT.", "check_against_measurements": {"summary": "The works were compared with published values for 30 pairs. The 6 pairs of solid elements, whose values rest on estimated surface energies, were 0.27 J/m² off (root mean square), but the 24 of a metal on a carbide, nitride or boride, mostly measured as liquid drops and then raised by 28% (the median by which the solid metals' calculated surface energies exceed their liquids' measured surface tensions), were 1.3 J/m² too high on average, and their differences hardly beat predicting none (1.15 against 1.26 J/m²). The work functions of 41 faces, nearly all of elements, were 0.31 eV off, and 0.11 eV too low on average. Works between other compounds, and the distance, are unchecked. About a fifth of the library was added after this comparison: most of its magnets, ordered alloys and semimetals, every crystal of over 24 atoms, and those with Pr, Nd or a noble gas.", "properties": {"work of separation": {"bar": "missed, with an error in a change of 1.18 J/m², against a bar of 0.45 and 1.44 for predicting no change", "least_change_taken_as_resolved": "1.45 J/m²"}, "contact potential": {"bar": "missed, with an error in a change of 0.41 eV, against a bar of 0.30 and 0.82 for predicting no change", "least_change_taken_as_resolved": "0.45 eV"}}}, "warnings": ["Nothing tests how far the two crystals would react in time, or whether this interface could be grown. Other faces, endings or oxygen contents can give very different values."], "caution": "Some of these results are doubtful; see the notes after them.", "substrate": {"formula": "AuSn4", "space_group": "Ccce", "lattice_lengths_A": [6.533, 11.803, 6.516], "face": "(010)", "cells_in_the_ending": 1, "outer_planes_before_relaxing": "Au, Sn₄ at 1.5 Å (the cut goes through a plane of Au₂, and leaves it partly filled, with Au)", "on_the_relaxed_bare_face": "each element's outermost atom lies at a depth of 0.0 Å for Au and 0.4 Å for Sn", "bare_work_function_eV": 4.36}, "film": {"formula": "SrSn", "space_group": "Cmcm", "lattice_lengths_A": [5.071, 12.067, 4.5], "face": "(111)", "cells_in_the_ending": 1, "outer_planes_before_relaxing": "SrSn, SrSn at 1.0 Å", "on_the_relaxed_bare_face": "each element's outermost atom lies at a depth of 0.0 Å for Sn and 0.1 Å for Sr", "note": "The lattice lengths are the unstrained crystal's, and the bare levels the strained film's.", "bare_work_function_eV": 3.47}, "fit": "3 cells of SrSn(111) on 3 of AuSn₄(010), with [1-10] along [100], in 127.7 Å² and 108 atoms; the film is strained by +1.8% and −1.6% in the plane and +0.3% along its normal", "values": {"work_of_separation_J_per_m2": 1.04, "shortest_distance_across_A": 2.74, "contact_potential_eV": -0.89}, "standard_errors": {}, "definitions": {"work_of_separation_J_per_m2": "The energy to part the interface into two relaxed slabs, with the film still strained.", "shortest_distance_across_A": "The shortest distance between an atom of the substrate and one of the film.", "contact_potential_eV": "The film's work function less the substrate's, on the bare faces that join."}, "search": ["the learned potential PET-MAD, with D3's dispersion, relaxed 32 placings, and has a work of separation of 1.14 J/m² for this one", "AuSn₄ ends, before relaxing and in one cell of its face, in Au, Sn₄ at 1.5 Å (the cut goes through a plane of Au₂, and leaves it partly filled, with Au)", "SrSn ends, before relaxing and in one cell of its face, in SrSn, SrSn at 1.0 Å"], "other_endings": [], "bonding": "shortest distance across 2.74 Å (Sn–Au, the film's atom first); contacts within 1.17 times their covalent radii and 0.7 Å of both atoms' shortest: Sn–Au 1.6 per nm² at 2.74–2.76 Å, Sn–Sn 5.5 per nm² at 3.02–3.22 Å, Sr–Au 3.9 per nm² at 3.18–3.33 Å, Sr–Sn 13.3 per nm² at 3.36–3.78 Å", "structure": {"cell_A": [[0.0, 6.533, 0.0], [-19.547, 0.0, 0.0], [0.0, 0.0, 35.84]], "symbols": "Au Sn Sn Sn Sn Sn Sn Sn Sn Au Au Sn Sn Sn Sn Sn Sn Sn Sn Au Au Sn Sn Sn Sn Sn Sn Sn Sn Au Au Sn Sn Sn Sn Sn Sn Sn Sn Au Au Sn Sn Sn Sn Sn Sn Sn Sn Au Au Sn Sn Sn Sn Sn Sn Sn Sn Au Sn Sr Sr Sn Sn Sr Sr Sn Sn Sr Sr Sn Sn Sr Sr Sn Sn Sr Sr Sn Sn Sr Sr Sn Sn Sr Sr Sn Sn Sr Sr Sn Sn Sr Sr Sn Sn Sr Sr Sn Sn Sr Sr Sn Sn Sr Sr Sn", "substrate_atoms": 60, "positions_from_the_learned_potential_A": [[-13.03, 6.52, 6.66], [-8.33, 4.67, 7.1], [-11.22, 1.85, 7.1], [-8.38, 1.82, 7.04], [-11.18, 4.7, 7.04], [-7.59, 5.46, 9.9], [-11.96, 1.08, 9.9], [-8.7, 2.19, 9.93], [-10.85, 4.35, 9.94], [-13.03, 3.27, 11.46], [-9.77, 0.0, 11.46], [-7.55, 1.06, 13.07], [-11.93, 5.47, 12.99], [-8.71, 4.35, 12.99], [-10.9, 2.19, 13.08], [-8.07, 2.34, 15.84], [-11.79, 5.83, 15.89], [-8.54, 5.81, 15.6], [-12.03, 2.38, 15.99], [-10.08, 4.03, 17.15], [-6.52, 6.52, 6.66], [-1.82, 4.67, 7.1], [-4.71, 1.85, 7.1], [-1.86, 1.82, 7.04], [-4.66, 4.7, 7.04], [-1.07, 5.46, 9.9], [-5.44, 1.08, 9.9], [-2.18, 2.19, 9.93], [-4.34, 4.35, 9.94], [-6.52, 3.27, 11.46], [-3.26, 0.0, 11.46], [-1.03, 1.09, 13.08], [-5.29, 5.38, 13.17], [-2.01, 4.53, 13.08], [-4.3, 2.19, 12.96], [-1.32, 2.2, 15.81], [-5.98, 4.56, 16.33], [-2.6, 6.19, 16.68], [-5.07, 1.43, 15.76], [-3.53, 3.88, 15.34], [-0.0, 6.52, 6.66], [-14.85, 4.67, 7.1], [-17.74, 1.85, 7.1], [-14.89, 1.82, 7.04], [-17.69, 4.7, 7.04], [-14.1, 5.46, 9.9], [-18.47, 1.08, 9.9], [-15.21, 2.19, 9.93], [-17.37, 4.35, 9.94], [0.0, 3.27, 11.46], [-16.29, 0.0, 11.46], [-14.1, 1.04, 12.98], [-18.44, 5.38, 13.13], [-15.22, 4.27, 13.03], [-17.36, 2.14, 13.02], [-14.86, 0.88, 15.86], [-18.6, 4.35, 15.96], [-14.53, 4.31, 15.86], [-18.04, 0.94, 15.69], [-16.59, 2.83, 17.14], [-18.8, 4.17, 29.18], [-2.69, 3.71, 29.04], [-0.05, 0.83, 28.33], [-16.57, 2.61, 28.21], [-2.49, 2.11, 26.0], [-18.97, 3.89, 25.79], [-16.42, 0.96, 25.07], [-0.3, 0.53, 24.87], [-18.84, 2.3, 22.7], [-2.72, 1.82, 22.6], [-0.15, 5.45, 21.82], [-16.67, 0.66, 21.61], [-2.59, 0.25, 19.62], [-19.06, 1.97, 19.11], [-16.45, 5.78, 18.46], [-0.36, 5.14, 18.55], [-12.29, 6.34, 29.18], [-15.72, 5.89, 29.04], [-13.09, 3.01, 28.33], [-10.06, 4.79, 28.21], [-15.52, 4.29, 26.0], [-12.45, 6.07, 25.79], [-9.9, 3.14, 25.07], [-13.33, 2.71, 24.87], [-12.3, 4.45, 22.71], [-15.76, 4.05, 22.61], [-13.22, 1.1, 21.83], [-10.16, 2.72, 21.65], [-15.53, 2.56, 19.65], [-12.53, 4.16, 19.18], [-9.94, 1.06, 18.49], [-13.38, 0.87, 18.49], [-5.77, 1.99, 29.18], [-9.2, 1.53, 29.04], [-6.57, 5.18, 28.33], [-3.54, 0.43, 28.21], [-9.01, 6.47, 26.0], [-5.94, 1.71, 25.79], [-3.38, 5.32, 25.07], [-6.82, 4.89, 24.87], [-5.79, 0.08, 22.71], [-9.25, 6.15, 22.59], [-6.68, 3.23, 21.91], [-3.64, 4.93, 21.62], [-9.01, 4.5, 19.64], [-5.97, 6.25, 19.24], [-3.37, 3.31, 18.51], [-6.82, 2.82, 18.64]], "relaxed_positions_A": [[-13.03, 6.52, 6.66], [-8.33, 4.67, 7.1], [-11.22, 1.85, 7.1], [-8.38, 1.82, 7.04], [-11.18, 4.7, 7.04], [-7.59, 5.46, 9.9], [-11.96, 1.08, 9.9], [-8.7, 2.19, 9.93], [-10.85, 4.35, 9.94], [-13.03, 3.27, 11.46], [-9.77, 0.0, 11.46], [-7.55, 1.07, 13.03], [-11.95, 5.47, 12.93], [-8.73, 4.32, 12.93], [-10.89, 2.18, 13.03], [-8.06, 2.29, 15.81], [-11.71, 5.73, 15.83], [-8.49, 5.69, 15.55], [-12.02, 2.27, 15.94], [-10.07, 3.94, 17.14], [-6.52, 6.52, 6.66], [-1.82, 4.67, 7.1], [-4.71, 1.85, 7.1], [-1.86, 1.82, 7.04], [-4.66, 4.7, 7.04], [-1.07, 5.46, 9.9], [-5.44, 1.08, 9.9], [-2.18, 2.19, 9.93], [-4.34, 4.35, 9.94], [-6.52, 3.27, 11.46], [-3.26, 0.0, 11.46], [-1.05, 1.05, 13.08], [-5.31, 5.39, 13.17], [-2.05, 4.52, 13.04], [-4.31, 2.18, 12.94], [-1.29, 2.22, 15.78], [-5.94, 4.49, 16.34], [-2.57, 6.18, 16.68], [-5.05, 1.42, 15.75], [-3.51, 3.86, 15.33], [-0.0, 6.52, 6.66], [-14.85, 4.67, 7.1], [-17.74, 1.85, 7.1], [-14.89, 1.82, 7.04], [-17.69, 4.7, 7.04], [-14.1, 5.46, 9.9], [-18.47, 1.08, 9.9], [-15.21, 2.19, 9.93], [-17.37, 4.35, 9.94], [0.0, 3.27, 11.46], [-16.29, 0.0, 11.46], [-14.1, 1.04, 12.94], [-18.45, 5.38, 13.08], [-15.25, 4.27, 12.99], [-17.37, 2.14, 13.0], [-14.86, 0.94, 15.83], [-18.56, 4.33, 15.89], [-14.5, 4.38, 15.81], [-18.02, 0.99, 15.69], [-16.54, 2.9, 17.14], [-18.81, 4.19, 29.21], [-2.69, 3.73, 29.07], [-0.06, 0.85, 28.36], [-16.58, 2.63, 28.24], [-2.5, 2.13, 26.02], [-18.97, 3.91, 25.81], [-16.42, 0.98, 25.09], [-0.31, 0.55, 24.9], [-18.84, 2.31, 22.74], [-2.73, 1.82, 22.6], [-0.16, 5.47, 21.8], [-16.7, 0.69, 21.62], [-2.6, 0.25, 19.66], [-19.07, 2.0, 19.11], [-16.48, 5.81, 18.43], [-0.37, 5.18, 18.5], [-12.29, 6.37, 29.21], [-15.72, 5.91, 29.07], [-13.09, 3.03, 28.36], [-10.06, 4.81, 28.24], [-15.53, 4.31, 26.02], [-12.46, 6.09, 25.81], [-9.91, 3.16, 25.09], [-13.34, 2.73, 24.9], [-12.3, 4.46, 22.74], [-15.76, 4.07, 22.61], [-13.23, 1.11, 21.82], [-10.18, 2.74, 21.67], [-15.53, 2.56, 19.66], [-12.52, 4.14, 19.16], [-9.94, 1.0, 18.45], [-13.39, 0.86, 18.49], [-5.77, 2.01, 29.21], [-9.21, 1.55, 29.07], [-6.58, 5.21, 28.36], [-3.55, 0.45, 28.24], [-9.01, 6.49, 26.02], [-5.94, 1.73, 25.81], [-3.39, 5.34, 25.09], [-6.82, 4.91, 24.9], [-5.79, 0.08, 22.75], [-9.25, 6.14, 22.57], [-6.68, 3.23, 21.92], [-3.65, 4.95, 21.66], [-9.01, 4.46, 19.63], [-5.97, 6.21, 19.23], [-3.38, 3.3, 18.5], [-6.84, 2.76, 18.67]], "largest_force_eV_per_A": 0.017}, "notes_on_the_results": {"warnings": ["The joined cell has rearranged, moving an atom of Au in AuSn₄ by 2.1 Å, and another search could end elsewhere."]}, "run_times": ["structure search with the learned potential PET-MAD and D3 (108 atoms): 113 s on 16 vCPUs (AMD EPYC).", "r²SCAN+rVV10 relaxation of a slab in our DFT code, 3 runs (48 to 108 atoms): 140 to 609 s each on 16 vCPUs (Intel Xeon).", "r²SCAN+rVV10 single point of a slab in our DFT code, 3 runs (48 to 108 atoms): 71 to 690 s each on 16 vCPUs (AMD EPYC, Intel Xeon)."]}